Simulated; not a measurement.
{"formula": "TiGeSi", "space_group": "C2/c", "property": "dilute substitutional solute", "of": {"solute": "Zn"}, "method": {"name": "r²SCAN supercell, relaxed in a fixed cell and corrected for its strain", "program": "dft", "known_error": "In pure non-magnetic metals, plain r²SCAN missed 22 measured heats of solution by 0.13 eV on average and up to 0.5, 32 changes of volume by 0.6 Å³ and up to 3.8, with transition metals' the worst, and 18 bindings with a vacancy by 0.07 eV and up to 0.2, and all three heats at saturation were 0.3 to 0.7 eV too high; no compound was checked."}, "notes": ["One atom of Zn took the place of one of Si or Ge or Ti in a supercell of 48 atoms that repeats every 9.8 Å, and the atoms were relaxed in the fixed cell. Each of three unlike sites was calculated.", "No site between the atoms was calculated. Each relaxation kept its starting symmetry, so a lower form with less would have been missed. Zero-point motion and the entropy of vibrations are left out."], "values": {"replaces": "Si", "heat_of_solution_from_its_element_eV": 0.46, "chemical_potential_of_the_replaced_atom_for_that_heat_from_its_element_eV": -0.27, "heat_of_solution_at_saturation_eV": 0.46, "change_of_volume_Å3_per_solute_atom": 3.8}, "structure": {"cell": {"a": 4.901, "b": 8.438, "c": 4.963, "beta": 119.43}, "sites": [["Ti", "4e", 0, 0.1237, 0.25], ["Ge", "4e", 0, 0.7927, 0.25], ["Si", "4e", 0, 0.4634, 0.25]], "relaxed_in": "r²SCAN", "starting_structure": "an ordered model of a disordered alloy, made by putting other elements into a structure from the Materials Project or the Crystallography Open Database and relaxing it with the learned potential PET-OMat"}, "ground_state": {"method": "r²SCAN", "program": "dft", "energy_above_hull_meV_per_atom": 96, "magnetic_order": "none"}, "notes_on_the_results": {"notes": ["Its heat of solution on Si is 0.46 eV, counted from hcp Zn (space group P6_3/mmc). That is for the growth of the host that favours the solute most, with a chemical potential, counted from the element at 0 K, of −0.27 eV for Si, in equilibrium with elemental Ge and solid Ti₅Ge₄ from the Materials Project. It would be 0.51 eV on Ge and 2.07 eV on Ti, in the growth that favours each. So those differences aren't site preferences. In a growth in which the host is poorest in Si, the Zn prefers the site of Si to that of Ge by 0.05 eV. In a growth in which the host is poorest in Ge, the Zn prefers the site of Si to that of Ge by 0.05 eV. In a growth in which the host is poorest in Ti, the Zn prefers the site of Ge to that of Si by 0.17 eV. None of the compounds of Zn that were calculated would form first in that growth, so the heat at saturation is the same. The higher that is, the less dissolves. The host lies 96 meV per atom above its competing phases, which set the chemical potentials. Its own atoms' are on average that much higher, and one element's may be several times that, which would shift the heats.", "Relaxing moves the nearest atoms: 2 Si by under 0.01 Å on average; 5 Ti by 0.06 Å outwards on average; 3 Ge by between 0.10 Å inwards and 0.01 Å outwards. By the cell's stress and the host's bulk modulus, each atom of Zn would swell the crystal by 3.8 Å³, or 26% of a mean atom's volume. No moment was put on the solute.", "The remaining notes are on the crystal's structure and ground state.", "Another structure of this formula, one from Alexandria in space group Cmcm, lies 40 meV per atom below the crystal."]}, "run_times": {"this_property": ["Choice of a supercell: 3 s on 16 vCPUs (AMD EPYC).", "r²SCAN single point, 9 runs: from 8 s (6 atoms, 1,536 k-points) to 2.4 min (48 atoms, 192 k-points) on 16 vCPUs (AMD EPYC), summing to 10 min.", "r²SCAN relaxation in a fixed cell, 6 runs (48 atoms, 3×3×3 k-mesh): from 33 s (4 steps) to 47 s (7 steps) on 16 vCPUs (AMD EPYC), summing to 3.8 min.", "Together these used 3.7 vCPU-hours.", "Its runs, timed or not, include those on the perfect crystal, but not any shared ones behind its elements' energies and its competing phases."]}}